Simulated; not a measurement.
{"formula": "Ni2CuSb", "space_group": "Fm-3m", "property": "barrier to an atom's migration", "of": {"atom": "Ni", "mechanism": "interstitial", "path": "the easiest"}, "method": {"name": "a search for hops in the learned potential PET-MAD, which gave no path to be calculated in r²SCAN", "program": "UPET 0.3.1 and ASE 3.30", "known_error": "For self-interstitials in our tests, plain r²SCAN was within 0.06 eV of the measured barrier in four pure metals, and 0.8 eV above it in platinum."}, "notes": ["Within one search, any second potential only recalculates the energies, with no atom moved, and its figures aren't given here.", "The values leave out spin–orbit coupling."], "values": {"barrier_eV": null}, "structure": {"cell": {"a": 5.924}, "sites": [["Ni", "8c", 0.25, 0.25, 0.25], ["Cu", "4a", 0, 0, 0], ["Sb", "4b", 0.5, 0.5, 0.5]], "relaxed_in": "r²SCAN", "starting_structure": "a calculated one from the Materials Project"}, "ground_state": {"method": "r²SCAN", "program": "dft", "energy_above_hull_meV_per_atom": 67, "magnetic_order": "none"}, "notes_on_the_results": {"notes": ["No barrier is given, since the perfect crystal is unstable in the learned potential PET-MAD: relaxed from small random shifts, its atoms end up to 0.6 Å from their sites, and its energy falls by 5 meV per atom, which is too far for the search to follow hops between those sites. That rests on structures that the potential relaxed and DFT didn't."]}, "run_times": {"this_property": ["The learned potential PET-MAD, relaxations and nudged elastic bands for an interstitial's hops, unfinished (65 atoms): 41 s on 16 vCPUs (AMD EPYC)."]}}